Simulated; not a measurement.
{"formula": "Sc3NiRh2Sn3", "space_group": "P-62m", "property": "relaxed structure and formation energy", "method": {"name": "r²SCAN", "program": "dft", "known_error": "On alloys and other crystals with few anions or none in our tests, it missed measured formation enthalpies by 0.05 eV per atom and volumes by 1.5% on average. Its competing phases and elements may have used any of our builds. Put on one zero, their energies agreed within 0.13 meV per atom in nine of ten, but about one magnetic run in fifty ended in another state."}, "notes": ["A learned potential took the relaxation's first steps, and DFT finished it. No distortion of lower symmetry was looked for, except any that an order of spins or orbitals brings, so the crystal may be unstable against one.", "The values with spin–orbit coupling rest on a further run, with no atom moved. All the others leave it out.", "The hull is built from a list of measured and predicted phases of these elements, in the same method. Most of those were relaxed by a learned potential and then loosely by DFT, which in a few left the potential's cell as it was.", "In our tests the cohesive energies of 22 transition metals missed by 0.4 eV per atom on average, and a compound carries its elements' errors in proportion.", "The states at the Fermi level are averaged over about 0.1 eV.", "The formation energy is relative to hcp Sc (ferromagnetic in r²SCAN, unlike the real metal; the moments lower that metal by about 40 meV per Sc atom), ferromagnetic fcc Ni, fcc Rh and grey Sn.", "Our list of phases has no other structure of this formula, so none was compared.", "r²SCAN puts grey tin, the reference for Sn, about 0.1 eV per atom too far below white tin, the metal (against the real difference in Mehl et al., arXiv:2010.07168). So a metal's formation energy can be about 0.1 eV too high for each Sn atom, as our fit to measured intermetallics also finds, with a wide scatter. That changes its energy above the hull only where elemental Sn is a competing phase."], "structure": {"cell": {"a": 7.464, "c": 3.384}, "sites": [["Sc", "3f", 0.3958, 0, 0], ["Ni", "1a", 0, 0, 0], ["Rh", "2d", "1/3", "2/3", 0.5], ["Sn", "3g", 0.7331, 0, 0.5]], "relaxed_in": "r²SCAN", "before_relaxation": {"source": "a calculated one from the Open Quantum Materials Database", "space_group": "P-62m", "cell": {"a": 7.515, "c": 3.406}, "sites": [["Sc", "3f", 0.3951, 0, 0], ["Ni", "1a", 0, 0, 0], ["Rh", "2d", "1/3", "2/3", 0.5], ["Sn", "3g", 0.7318, 0, 0.5]]}}, "values": {"formation_energy_eV_per_atom": -0.839, "energy_above_hull_meV_per_atom": 0, "cohesive_energy_eV_per_atom": 4.99, "band_gap_eV": 0.0, "states_at_fermi_level_per_eV_per_atom": 0.27, "unenhanced_sommerfeld_coefficient_mJ_per_K2_per_mol_of_atoms": 0.64, "density_g_per_cm3": 7.68, "volume_Å3_per_atom": 18.14, "magnetic_order": "none", "formation_energy_with_spin_orbit_eV_per_atom": -0.837, "band_gap_with_spin_orbit_eV": 0.0, "states_at_fermi_level_with_spin_orbit_per_eV_per_atom": 0.27, "dimensions_of_bonding": 3, "is_polar": false, "nearest_neighbours_Å": {"Ni–Sn": 2.61, "Rh–Sn": 2.77, "Sc–Rh": 2.85}, "neighbours": {"Sc": "4 Rh at 2.85 Å, 1 Ni at 2.95 Å, 6 Sn (2 at 3.03 and 4 at 3.11 Å) and 2 Sc at 3.38 Å", "Ni": "6 Sn at 2.61 Å and 3 Sc at 2.95 Å", "Rh": "3 Sn at 2.77 Å, 6 Sc at 2.85 Å and 2 Rh at 3.38 Å", "Sn": "2 Ni at 2.61 Å, 2 Rh at 2.77 Å and 6 Sc (2 at 3.03 and 4 at 3.11 Å)"}, "shortest_distances_of_other_pairs_Å": {"Ni–Ni": 3.38, "Sn–Sn": 3.38}, "lowest_mixture_of_other_formulas": [{"formula": "ScRhSn", "space_group": "P-62m", "share_of_atoms": 0.667, "formation_energy_eV_per_atom": -0.903, "structure_is_by_analogy": true}, {"formula": "ScNiSn", "space_group": "Pnma", "share_of_atoms": 0.333, "formation_energy_eV_per_atom": -0.647, "structure_is_from": "the Materials Project"}], "energy_above_that_mixture_meV_per_atom": -22}, "notes_on_the_results": {"notes": ["The relaxed crystal is itself among the listed phases, one from OQMD.", "No lower state came from starting with parallel or opposed spins."]}, "run_times": {"relaxation_and_ground_state": ["The learned potential PET-OMat, first guess at the structure, which DFT may not use (9 atoms): 8 s on 4 vCPUs (Intel Xeon).", "r²SCAN single point, 11 runs: from 11 s (9 atoms, 275 k-points, light settings) to 2.2 min (18 atoms, 150 k-points, spin-polarised, light settings) on 4 vCPUs (AMD EPYC), summing to 5.5 min.", "r²SCAN single point (18 atoms, 198 k-points, spin-polarised, light settings): 34 s on 16 vCPUs (AMD EPYC).", "r²SCAN relaxation (9 atoms, 275 k-points, 5 steps): 22 s on 4 vCPUs (AMD EPYC).", "r²SCAN relaxation (9 atoms, 735 k-points, 4 steps): 11 s on 16 vCPUs (AMD EPYC).", "r²SCAN single point with band energies (9 atoms, 324 k-points, bands at 140 k-points): 12 s on 16 vCPUs (AMD EPYC).", "r²SCAN single point with density of states (9 atoms, 144 k-points, 1,152-point k-mesh for the density of states): 21 s on 4 vCPUs (AMD EPYC).", "r²SCAN+SOC single point with density of states (9 atoms, 144 k-points, 1,152-point k-mesh for the density of states): 18 s on 16 vCPUs (AMD EPYC).", "Together these used 45 vCPU-minutes."]}}